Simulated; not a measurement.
{"formula": "MgPd9Te2", "space_group": "P4/mmm", "property": "optical response and colour of a metal", "method": {"name": "r²SCAN", "program": "dft", "known_error": "In our tests on 21 metals, its reflectance near 633 nm missed the measured one by 4 percentage points in the median, but by 19 to 28 in copper, TiN and AuAl₂, and in an earlier test by 38 in VN."}, "notes": ["The spectrum is that of independent particles, without local fields or spin–orbit coupling. The free electrons' damping isn't calculated, but taken as 0.1 eV. The transitions between bands are smeared by 0.1 eV, and their lifetimes, which would smooth peaks and dips, are left out.", "A reflectance is a flat surface's at normal incidence, and the colour is that of its mirror reflection in daylight. They and ε are means over polarisations. The film is free-standing and has that mean ε, and the sunlight is AM1.5G. The sphere is far smaller than the wavelength, and a value for a range is a mean over photon energy.", "The lowest plasmon is taken as the first energy at which ε₁ rises through zero with an ε₂ under 2, or under 5 if that zero is sharp."], "structure": {"cell": {"a": 4.031, "c": 11.967}, "sites": [["Mg", "1a", 0, 0, 0], ["Pd", "1c", 0.5, 0.5, 0], ["Pd", "2e", 0, 0.5, 0.5], ["Pd", "2h", 0.5, 0.5, 0.3364], ["Pd", "4i", 0, 0.5, 0.1622], ["Te", "2g", 0, 0, 0.3218]], "relaxed_in": "r²SCAN", "starting_structure": "a calculated one from the Alexandria database"}, "values": {"unscreened_plasma_energy_of_free_electrons_eV": 2.88, "least_unscreened_plasma_energy_over_polarisations_eV": 1.66, "polarisation_of_plasmon_and_onset": "across c", "lowest_plasmon_eV": null, "interband_onset_eV": null, "reflectance_percent": {"450 nm": 60, "550 nm": 63, "633 nm": 65, "650 nm": 65}, "permittivity_at_633_nm": {"ε1": -7.4, "ε2": 32}, "interband_ε2": {"0.5 eV": 70, "0.75 eV": 57, "1 eV": 35, "1.25 eV": 32, "1.5 eV": 34, "2 eV": 30, "3 eV": 12, "5 eV": 5.8}, "plasmonic_quality_−ε1/ε2_at_633_nm": 0.23, "colour_CIELAB": {"L*": 84, "a*": 0, "b*": 3, "C*": 3}, "sunlight_absorbed_by_an_opaque_piece_percent": 38, "daylight_through_a_10_nm_film_percent": 18, "width_of_hyperbolic_range_eV": 0.0, "absorption_of_a_small_sphere_in_water_um2_per_um3": {"400 to 700 nm": 15, "700 to 1350 nm": 3.9}, "mean_interband_ε2_from_800_to_2500_nm": 43}, "ground_state": {"method": "r²SCAN", "program": "dft", "energy_above_hull_meV_per_atom": 88, "magnetic_order": "none"}, "notes_on_the_results": {"notes": ["The free electrons' plasma energy is 2.88 eV (3.3 across c and 1.7 along c). The plasmon is given for light polarised across c, where the crystal conducts best. That polarisation's ε₁ first rises through zero at 1.08 eV, but with an ε₂ of 35 that is too damped to count as a plasmon. That polarisation has no plasmon up to 24 eV.", "For light polarised across c, the ε₂ of the transitions between bands is already over 1 at 0.3 eV, the lowest energy that is looked at, so no onset is given.", "At 633 nm, depending on the polarisation, it reflects 64% across c and 67% along c, a contrast of 4 points by the unrounded values.", "The absorption of a small sphere of it in water has no strong, clear peak between 0.5 and 5 eV, but rises to 79 μm² per μm³ by 5 eV. The sphere's plasmon needs ε₁ near −3.5 and a small ε₂.", "From 5.84 eV to 6.56 eV, ε₁ is negative for one polarisation and positive for another, and that is the widest of several such stretches. But to count as hyperbolic it has to be larger in size than ε₂ in both, and no such range is 0.05 eV wide. Within that stretch it comes nearest at 6.46 eV, where ε is 0.34 + 4.6i across c and −0.31 + 4.0i along c."]}, "run_times": {"this_property": ["r²SCAN single point with independent-particle optics (12 atoms, 324 k-points, 162-point k-mesh for the optics, 209 bands, k·p interpolation between the k-points): 3.4 min on 4 vCPUs (Intel Xeon)."]}}